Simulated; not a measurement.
{"formula": "Ag2PdO2", "space_group": "Immm", "property": "an insulator's quasiparticle gap, as photoemission measures it", "method": {"name": "G₀W₀, starting from the crystal as relaxed in r²SCAN", "program": "dft", "settings": {"start": "HSE06"}, "as_run": ["G₀W₀ from HSE06, by the DFT code, on the structure that r²SCAN relaxed in the DFT code, with the screening's full dependence on frequency and without spin–orbit coupling or phonons."], "by_quantity": ["band gap, least direct gap: G₀W₀ from HSE06"], "in_general": "One step of many-body perturbation theory corrects a starting functional's band edges for screened exchange and correlation. Excitons, phonons and spin–orbit coupling, which usually lower absorption edges, are left out. Started from r²SCAN it averaged 0.1 eV above 24 simple solids' measured gaps, and started from HSE06 0.3, scattering by 0.2. From r²SCAN, shallow filled d levels left gaps too narrow, by 1.4 eV in CuCl and 0.5 in ZnO, probably partly because our basis is incomplete. The DFT code calculates the quasiparticle levels. Our own scripts extrapolate them in plane waves and k-points, interpolate the corrections onto the crystal's denser bands, and for heavy atoms may estimate spin–orbit coupling from its effect in r²SCAN."}, "notes": ["G₀W₀ from HSE06, by the DFT code, on the structure that r²SCAN relaxed in the DFT code, with the screening's full dependence on frequency and without spin–orbit coupling or phonons."], "caution": "Some of these results are doubtful; see the notes after them.", "structure": {"cell": {"a": 3.01, "b": 4.554, "c": 9.938}, "sites": [["Ag", "4i", 0, 0, 0.3576], ["Pd", "2a", 0, 0, 0], ["O", "4j", 0.5, 0, 0.1392]], "relaxed_in": "r²SCAN", "starting_structure": "a measured one from the Crystallography Open Database"}, "values": {"band_gap_by_G₀W₀_from_HSE06_in_eV": 1.32, "least_direct_gap_by_G₀W₀_from_HSE06_in_eV": 2.29, "excess_of_the_least_direct_gap_over_the_band_gap_by_G₀W₀_from_HSE06_in_eV": 0.97}, "notes_on_the_results": {"notes": ["Band gap by G₀W₀: 1.32 eV, indirect, from the zone-boundary point k = (0.5, 0.5, 0.5) to Γ. The least direct gap is 2.29 eV, at Γ. Here k is in the reciprocal axes of the conventional cell.", "In HSE06, G₀W₀'s two edge states lie 1.11 eV apart. With bare exact exchange in place of HSE06's exchange and correlation they would lie 7.8 eV apart, so screening takes back 6.4 eV. The quasiparticles' weights Z are 0.76 at the top and 0.80 at the bottom.", "Convergence: 243 k-points, with the screening and the empty bands cut off at 100 eV, give an unconverged 1.03 eV. Extrapolating the mesh, from 135 and 243 points, changes that by 0.00 eV. Extrapolating the basis, by runs with harder PAW files and cutoffs of up to 400 eV on a coarser mesh, and by a remainder that is fitted to higher cutoffs in small cells, changes it by +0.29 eV. An edge lies between the mesh's points, where the correction is interpolated. The numerical error is about ±0.06 eV, mostly from the basis."], "on_the_method": {"caveats": ["An edge lies between the mesh's points, where the correction is interpolated. The numerical error is about ±0.06 eV, mostly from the basis."], "uncertainty_of_the_calculation": {"band gap": "0.06 eV"}}}, "run_times": {"this_calculation": ["G₀W₀@HSE06 quasiparticle energies with their ground state, 5 runs (5 atoms): from 39 s (9 k-points, 362 bands, 165 eV screening cutoff) to 5.1 min (9 k-points, 1,271 bands, 400 eV screening cutoff) on 16 vCPUs, summing to 14 min.", "G₀W₀@HSE06 quasiparticle energies with their ground state (5 atoms, 9 k-points, 189 bands, 100 eV screening cutoff): 29 s on 4 vCPUs (AMD EPYC).", "r²SCAN single point with band energies (5 atoms, 320 k-points, bands at 69 k-points): 5 s on 4 vCPUs (AMD EPYC).", "r²SCAN+SOC single point with band energies (5 atoms, 240 k-points, with a search for the band edges over many further k-points): 15 s on 16 vCPUs (AMD EPYC).", "Together these used 3.9 vCPU-hours."]}}